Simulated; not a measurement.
{"formula": "SrLaPt", "space_group": "P4/mmm", "property": "electric field gradients and quadrupole couplings", "method": {"name": "r²SCAN", "program": "dft", "known_error": "These runs use's own PAW data, which differ from the ground state's."}, "notes": ["The gradients are for atoms at rest. Vzz is the tensor's principal value of largest size. A coupling is the size of eQVzz/h, for the isotope's tabulated quadrupole moment Q (Stone, IAEA, INDC(NDS)-0833, 2021).", "Spin–orbit coupling is left out, which can move the gradients at and beside Pt. In our tests it moved some heavy elements' by next to nothing, and Bi's in Bi₂Se₃ by over half.", "We haven't compared a gradient at Pt with measurement, so the known error doesn't cover it."], "caution": "Some of these results are doubtful; see the notes after them.", "structure": {"cell": {"a": 4.16, "c": 6.19}, "sites": [["Sr", "1a", 0, 0, 0], ["La", "1d", 0.5, 0.5, 0.5], ["Pt", "1b", 0, 0, 0.5]], "relaxed_in": "r²SCAN", "starting_structure": "a calculated one from the Alexandria database"}, "values": {"sites": {"Sr": {"Vzz_1e21_V_per_m2": -10.5, "asymmetry": 0.0, "isotope": "87Sr", "quadrupole_coupling_size_MHz": 77.1, "highest_NQR_line_MHz": 12.9}, "La": {"Vzz_1e21_V_per_m2": 9.1, "asymmetry": 0.0, "isotope": "139La", "quadrupole_coupling_size_MHz": 45.3, "highest_NQR_line_MHz": 9.71}, "Pt": {"Vzz_1e21_V_per_m2": -23.1, "asymmetry": 0.0, "Vzz_axis": "along c (towards a neighbouring Sr)"}}}, "ground_state": {"method": "r²SCAN", "program": "dft", "energy_above_hull_meV_per_atom": null, "magnetic_order": "none"}, "notes_on_the_results": {"notes": ["By Löwdin's projections in the DFT code, Pt's d orbitals hold 9.04 electrons, and dxy + dx²−y² − (dxz + dyz)/2 − dz² is −0.07, with z along the axis of Vzz. These counts move charge from anions to cations, so they compare only between sites with like neighbours, and to about 0.03 electron. A positive imbalance makes Vzz more positive, but uneven p orbitals, which aren't counted, often outweigh it.", "The gradient at Pt is what is left of large parts that cancel.", "At Sr and La, a coarser mesh of k-points may change the gradient by up to a quarter, or by 0.04 × 10²¹ V/m² where it is small.", "The remaining notes are on the crystal's structure and ground state.", "We don't give the energy above the hull, which is in doubt."]}, "run_times": {"this_property": ["r²SCAN single point with electric field gradients (3 atoms, 9,386 k-points): 56 s on 4 vCPUs (Intel Xeon).", "r²SCAN single point with electric field gradients on a coarser k-mesh as a check (3 atoms, 3,528 k-points): 35 s on 4 vCPUs (Intel Xeon).", "r²SCAN single point (3 atoms, 2,016 k-points): 20 s on 4 vCPUs (Intel Xeon).", "Together these used 7.4 vCPU-minutes."]}}